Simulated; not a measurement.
{"formula": "Yb2VF8", "space_group": "P-1", "property": "a calculation that gave no result", "of": {"calculation": "a hybrid functional", "settings": {"hybrid": "HSE06"}}, "method": {"name": "a hybrid functional, for the crystal as relaxed in r²SCAN+U (U = 1 eV on V)", "program": "dft"}, "notes": ["The remaining notes are on the crystal's structure and ground state.", "The crystal's structure is within 0.1 Å of space group C2/m.", "r²SCAN binds trivalent Yb too weakly, by about 0.6 eV for each Yb atom beyond its usual error, and divalent YbCl₂ by 0.4, in our tests against measurement. It also puts Yb's filled 4f levels too high, which narrows the gap of a compound of divalent Yb or closes it.", "r²SCAN+U can choose the wrong magnetic order, or give one to a crystal that really has none.", "With a U, an order of the d orbitals can distort a crystal far more than it really does."], "caution": "The crystal's structure or ground state is in some doubt; see the notes after the results.", "structure": {"cell": {"a": 4.522, "b": 5.877, "c": 5.975, "alpha": 73.72, "beta": 74.91, "gamma": 74.75}, "sites": [["Yb", "2i", 0.3722, 0.3296, 0.3333], ["V", "1a", 0, 0, 0], ["F", "2i", 0.1958, 0.5864, 0.5835], ["F", "2i", 0.2425, 0.1287, 0.1266], ["F", "2i", 0.2629, 0.6733, 0.0487], ["F", "2i", 0.2663, 0.0472, 0.6702]], "relaxed_in": "r²SCAN+U (U = 1 eV on V)", "starting_structure": "a guess, made by putting other elements into another crystal's structure, and relaxing or resizing it with learned potentials"}, "ground_state": {"method": "r²SCAN+U", "program": "dft", "energy_above_hull_meV_per_atom": 0, "magnetic_order": "antiferromagnetic", "kind_of_order_is_decided_in_this_method": false}, "notes_on_the_results": {"notes": ["The electrons did not reach self-consistency.", "The remaining notes are on the crystal's structure and ground state.", "The crystal's relaxation began in space group C2/m with 11 atoms in the primitive cell, and didn't keep that symmetry.", "The magnetic order is undecided, since the lowest states are too close to rank with confidence.", "The pattern of the opposed spins is in doubt, since the order that was lowest in rougher runs seems to lack a change of structure by which the ground state gained.", "The ground state's Fermi level lies less than 0.1 eV above a gap of about 0.6 eV, with 2 electrons between them for every 22 atoms.", "The crystal comes out as a metal with its U, which suits insulators: a U favours moments, and an order of charges or orbitals that would open a gap can be missed."]}, "run_times": {"this_calculation": ["HSE06 single point with band energies, with its SCF unconverged, 4 runs (22 atoms, 75 k-points, bands at 16 k-points, spin-polarised): 2.8 to 7.0 min each on 32 vCPUs (Intel Xeon), summing to 18 min.", "PBEsol+U single point, 2 runs (22 atoms, 12 k-points, spin-polarised): 4.6 to 5.4 min each on 4 vCPUs (Intel Xeon).", "PBEsol+U search for the lowest filling of the orbitals (22 atoms, 12 k-points, spin-polarised, light settings): 15 min on 4 vCPUs (Intel Xeon).", "Together these used 11 vCPU-hours."]}}